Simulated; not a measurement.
{"formula": "Pr2Zr2O7", "space_group": "Fd-3m", "property": "band gap", "method": {"name": "HSE06, without phonons or spin–orbit coupling", "program": "our DFT code"}, "notes": ["Real 4f levels can lie within the gap, and absorb light below it.", "The remaining notes are on the crystal's structure and ground state.", "Pr is calculated as trivalent, with its 4f electrons held in the core, so their moment and levels are left out. Its PAW file is pslibrary's, regenerated with an added f projector that was set by agreement with VASP.", "Pr's filled 4f level can really lie above the anions' bands, and narrow the gap greatly. Pr₂O₃'s measured optical gap is 3.9 eV (quoted by Boust et al., arXiv:2110.00400), while in our test HSE06 gave 5.3 with Pr's 4f shell frozen."], "structure": {"origin_choice": 2, "cell": {"a": 10.764}, "sites": [["Pr", "16c", 0, 0, 0], ["Zr", "16d", 0.5, 0.5, 0.5], ["O", "8a", 0.125, 0.125, 0.125], ["O", "48f", 0.4171, 0.125, 0.125]], "relaxed_in": "r²SCAN", "starting_structure": "a calculated one from the Materials Project"}, "values": {"band_gap_eV": 5.28, "gap_type": "indirect", "valence_top_at": "X", "conduction_bottom_at": "Γ", "least_direct_gap_eV": 5.33, "least_direct_gap_at": "Γ"}, "ground_state": {"method": "r²SCAN", "program": "our DFT code", "energy_above_hull_meV_per_atom": 0, "band_gap_eV": 4.26, "magnetic_order_without_4f_moments": "none"}, "notes_on_the_results": {"on_the_method": {"known_error": "In our tests on crystals other than halides to which it gave 4 to 6 eV, HSE06 missed 14 measured band gaps by 0.4 eV on average, nearly always too narrow, and 28 edges of absorption by as much, either way."}}, "run_times": {"this_property": ["Our DFT code, HSE06 single point with band energies (22 atoms, 16 k-points, bands at 2 k-points): 29 s on 16 vCPUs (AMD EPYC)."]}}